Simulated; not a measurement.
{"formula": "Cd2SeS", "space_group": "P-4m2", "property": "point defect", "of": {"defect": "Nd on Cd's site"}, "method": {"name": "r²SCAN+rVV10 supercell at one k-point, searched from several starting structures in PBEsol, corrected for its size, and set against HSE06's band edges, with the 4f electrons of Nd held in the core, as many as Nd³⁺ has", "program": "VASP 6.6.1, with our DFT code for the band edges and the permittivity, and pydefect 0.10.1 for the correction", "known_error": "This sort of defect wasn't checked systematically, but donors' levels deeper than 0.1 eV were 0.4 eV from measured ones on average, and anion vacancies' 0.6 eV; any level at which the 4f shell of Nd gains or loses an electron is missing, and so is any charge that needs one; formation energies were 0.5 eV off for Schottky and Frenkel pairs, nearly all in halides, and a like calculation of neutral oxygen vacancies was 0.8 eV off."}, "notes": ["Charges from +1 to −1 were calculated, in a supercell of 48 atoms whose images lie 11.2 Å apart. There, at one mean-value k-point, away from Γ, VASP relaxed eleven defect structures with PBEsol, and then, with r²SCAN+rVV10, the best at each charge that the defect held. A relaxation stops, often at its first step in the second functional, once it is predicted to gain under 4 meV more in the first or 8 meV in the second, and that gain is counted. One that runs out of steps may have up to 50 meV left. The size correction (after Kumagai and Oba) uses a static permittivity of 9.4.", "Only the nearest neighbours are listed, so longer bonds may be left out.", "The remaining notes are on the crystal's structure and ground state.", "The gap in r²SCAN+rVV10 is typically 20 to 30% too narrow, by our tests."], "caution": "Some of these results are doubtful; see the notes after them.", "structure": {"cell": {"a": 4.226, "c": 5.973}, "sites": [["Cd", "2g", 0, 0.5, 0.2621], ["Se", "1a", 0, 0, 0], ["S", "1c", 0.5, 0.5, 0.5]], "relaxed_in": "r²SCAN+rVV10", "starting_structure": "a calculated one from the Open Quantum Materials Database"}, "values": {"host_band_gap_eV": 1.76, "stable_charges": [1, 0], "transition_levels": [{"charges": "+1/0", "above_valence_band_eV": 1.74, "below_conduction_band_eV": 0.02, "kind": "shallow donor"}], "formation_energy_with_fermi_level_at_valence_band_top_eV": {"+1": -0.19, "0": 1.55}, "formation_energy_with_fermi_level_in_mid_gap_eV": 0.69, "growth_for_these_energies": {"favours_the_defect": "most", "chemical_potentials_from_elements_at_0_K_eV": {"Nd": -3.69, "Cd": 0.0}, "in_equilibrium_with": ["the phases into which the crystal would decompose, in its place", "elemental Cd", "solid CdS from the Materials Project", "solid Nd₂S₃ from the Materials Project"]}}, "ground_state": {"method": "r²SCAN+rVV10", "program": "our DFT code", "energy_above_hull_meV_per_atom": 7, "magnetic_order": "none"}, "notes_on_the_results": {"notes": ["Aligned by the mean electrostatic potential, HSE06's valence-band top lies 0.31 eV below r²SCAN+rVV10's, and its conduction-band bottom 0.25 eV above r²SCAN+rVV10's, whose gap is 1.20 eV with the supercell's settings. Unless it is said below, a deep level stays put while those edges move, so its depth changes by that edge's shift.", "The level (+1/0) is shallow: no deeper state of its electron was found by a search that began in PBEsol, and a hydrogen-like model with a calculated band mass of 0.13 free-electron masses binds it by roughly 0.021 eV.", "At a charge of +1, it has 2 S at 2.69 Å and 2 Se at 2.79 Å, where Cd had 2 S at 2.55 Å and 2 Se at 2.63 Å.", "These energies put the crystal 7 meV per atom above its competing phases of other formulas, which is within the functional's error, so it is taken as level with them, which narrows the chemical potentials' range or fixes them.", "The 4f electrons of Nd are held in the core, so any band edge, level or trapping that they would bring is left out. At a charge of −1 the extra electrons spread widely from each of the search's usual starting structures that settled in PBEsol, whose conduction band lies too low. So four distorted starting structures were relaxed again at a k-point where that band lies 0.76 eV higher. The lowest structure that kept those electrons localised was relaxed in r²SCAN+rVV10 at the usual k-point, and kept them there too.", "With the Fermi level at the valence-band top, the formation energy is 4.74 eV at a charge of −1. By these runs that charge is never stable, and in a larger cell the defect may not keep it.", "With the Fermi level less than 0.19 eV above the valence-band top its energy is below zero, so it would form until it had pushed the Fermi level back."]}, "run_times": {"this_property": ["Our DFT code, r²SCAN single point, 2 runs (4 atoms): 4 s (96 k-points) and 8 s (392 k-points) on 4 vCPUs (AMD EPYC).", "Our DFT code, r²SCAN single point with band energies, 2 runs (4 atoms, 96 k-points): 6 s (bands at 3 k-points) and 7 s (bands at 78 k-points) on 4 vCPUs (AMD EPYC).", "Our DFT code, HSE06 single point with band energies (4 atoms, 245 k-points, bands at 1 k-point): 75 s on 16 vCPUs (Intel Xeon).", "Our DFT code, r²SCAN single point with band energies (4 atoms, 245 k-points, bands at 4 k-points): 10 s on 4 vCPUs (Intel Xeon).", "Our DFT code, r²SCAN DFPT Γ-point phonons, permittivity and Born charges with their ground state (4 atoms, 216 k-points, 1,000-point k-mesh for the density and further k-points of its own for the field's response): 3.3 min on 4 vCPUs (Intel Xeon).", "pydefect, finite-size charge corrections, 11 runs: 2 s each on 4 vCPUs, summing to 22 s.", "Its runs, timed or not, include those on the perfect crystal, and any on an element, but not those behind its hull of competing phases."]}}